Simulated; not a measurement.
{"formula": "Pa6NCl15", "space_group": "Im-3m", "property": "orbital make-up of the electronic states", "method": {"name": "r²SCAN+rVV10, with Löwdin's projections of the states", "program": "our DFT code", "known_error": "In our tests on 61 crystals, our DFT code and VASP agreed within 0.05 eV on a centre and 1 point on a share nine times in ten, but another choice of orbitals often changes a share by 10 to 60% of itself, and typically moves a centre by 0.1 eV, or by 0.3 for an early metal's d and 0.7 for a metal's p."}, "notes": ["Our DFT code projects the states on free atoms' orbitals, made orthogonal by Löwdin's method, and our own script averages over energy, so counts and shares are approximate.", "The remaining notes are on the crystal's structure and ground state.", "Few compounds of Pa have been made, so a missing competing phase is likelier than usual.", "A partly filled 5f shell has several states in r²SCAN, and a calculation can end in one that is up to 0.1 eV per atom above the lowest, with another gap and another ranking of the magnetic orders.", "r²SCAN puts the filled 5f levels of protactinium too high and the empty ones too low, so the real gap may be much wider than r²SCAN's, as it was by 1.5 to 2 eV in our tests of three dioxides.", "With spin–orbit coupling a gap in r²SCAN+rVV10 is usually too narrow, so it needn't be nearer the real one than the gap without.", "r²SCAN+rVV10 can choose the wrong magnetic order, or give one to a crystal that really has none."], "caution": "The crystal's structure or ground state is in some doubt; see the notes after the results.", "values": {"filled_shells": null, "shares_of_the_band_edges_percent": null}, "structure": {"cell": {"a": 10.496}, "sites": [["Pa", "12e", 0.2336, 0, 0], ["N", "2a", 0, 0, 0], ["Cl", "6b", 0, 0.5, 0.5], ["Cl", "24h", 0, 0.2567, 0.2567]], "relaxed_in": "r²SCAN+rVV10", "starting_structure": "a calculated one from the Alexandria database"}, "ground_state": {"method": "r²SCAN+rVV10", "program": "our DFT code", "energy_above_hull_meV_per_atom": 106, "magnetic_order": "ferromagnetic", "kind_of_order_is_decided_in_this_method": false}, "notes_on_the_results": {"notes": ["A run for this analysis departs from the ground state's: the energy differs by over 25 meV per atom and the bands overlap by at least 0.01 eV where they had a gap of 0.43, though this report still divides filled states from empty ones at the valence-band top. So one of the two isn't converged, or they are in different states. For that reason its figures, which follow, don't count as the crystal's values. Filled states per atom, of the shells that this analysis covers, with their centre, and in brackets their mean energies around the 10% and the 90% mark: Pa 6d, 2.1 electrons at −3.88 eV (−6.32 to −0.59); Pa 5f, 1.6 electrons at −1.77 eV (−5.20 to −0.15); N 2p, 3.7 electrons at −4.20 eV (−5.98 to −3.70); Cl 3p, 5.2 electrons at −5.08 eV (−6.25 to −4.06). Energies are from the valence-band top, and states are counted down to −12 eV. A shell may have gaps between its marks, and a little weight in a distant band can pull either one far out. The d shell of Pa is wide enough to take in part of its neighbours' states, so its count can be too high. In reality the 5f states of Pa are much changed by spin–orbit coupling and by correlation, which are left out, so their figures are only a rough guide.", "A run for this analysis departs from the ground state's: the energy differs by over 25 meV per atom and the bands overlap by at least 0.01 eV where they had a gap of 0.43, though this report still divides filled states from empty ones at the valence-band top. So one of the two isn't converged, or they are in different states. For that reason its figures, which follow, don't count as the crystal's values. States within 0.3 eV of the valence-band top: 78% Pa 5f, 14% Pa 6d, 5% Cl 3p and 3% in other orbitals. The highest filled state itself is 72% Pa 5f, 18% Pa 6d and 8% Cl 3p. The d shell of Pa is wide enough to take in part of its neighbours' states, so its share can be too high. States within 0.3 eV of the conduction-band bottom: 87% Pa 5f, 8% Pa 6d and 4% Cl 3p. The lowest empty state itself is 96% Pa 5f, 1% Cl 3p and 1% Pa 6d. The analysis covers only Pa 6d, Pa 5f, N 2p and Cl 3p, so any other shell, such as the s of Pa, counts among the other orbitals, however large its part. The other spin's edge lies 0.08 eV below the top and 0.32 eV above the bottom. The top and the bottom have opposite spins. In reality the 5f states of Pa are much changed by spin–orbit coupling and by correlation, which are left out, so their figures are only a rough guide.", "The remaining notes are on the crystal's structure and ground state.", "The ground state's moments on protactinium are the spins alone, without the orbital moments that spin–orbit coupling brings. The real moments on protactinium, and their order, may be quite different, or they may vanish.", "The magnetic order is undecided, since the lowest states are too close to rank with confidence."]}, "run_times": {"this_property": ["Our DFT code, r²SCAN+rVV10 single point with density of states, 2 runs (22 atoms, 8×8×8 k-mesh for the density of states, spin-polarised): 1.9 min (4×4×4 k-mesh) and 2.5 min (6×6×6 k-mesh) on 16 vCPUs (Intel Xeon)."]}}